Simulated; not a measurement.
{"formula": "Ba2PdPtIn4", "space_group": "Amm2", "property": "Bader charges", "method": {"name": "r²SCAN, with Bader's analysis of the density", "program": "our DFT code", "known_error": "In our tests on over 100 crystals, our DFT code's and VASP's mean charges of an element differed by 0.01 e in the median, and by about 0.3 e at most, in perchlorates, where our DFT code's match a calculation with all the electrons."}, "notes": ["A Bader charge is not an oxidation state: in a salt it's usually smaller, and in an alloy it also counts how the atoms share the space.", "Our own script averages the atoms' charges, and gives any maximum of the density on a bond between two like atoms of a non-metal or metalloid to those atoms.", "Electrons between the atoms, as in an electride, count as an atom's unless the density has a maximum there.", "The values leave out spin–orbit coupling."], "values": {"mean_charges_e": {"Ba": 1.23, "Pd": -1.0, "Pt": -1.39, "In": -0.02}, "mean_basin_volumes_Å3": {"Ba": 28.3, "Pd": 24.6, "Pt": 27.8, "In": 27.2}}, "structure": {"cell": {"a": 8.077, "b": 4.546, "c": 11.853}, "sites": [["Ba", "2a", 0, 0, 0], ["Ba", "2b", 0.5, 0, 0.0973], ["Pd", "2a", 0, 0, 0.2722], ["Pt", "2b", 0.5, 0, 0.8229], ["In", "4c", 0.1933, 0, 0.7152], ["In", "4c", 0.3075, 0, 0.3804]], "relaxed_in": "r²SCAN", "starting_structure": "a calculated one from the Open Quantum Materials Database"}, "ground_state": {"method": "r²SCAN", "program": "our DFT code", "energy_above_hull_meV_per_atom": 3, "magnetic_order": "none"}, "run_times": {"this_property": ["Our DFT code, r²SCAN single point with Bader charges (8 atoms, 480 k-points): 45 s on 4 vCPUs (AMD EPYC)."]}}